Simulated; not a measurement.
{"formula": "Cu2Al2Te3Se", "space_group": "C2", "property": "quasiparticle band gap", "method": {"name": "G₀W₀ from r²SCAN with the DFT code's correction for the incomplete basis, without phonons or spin–orbit coupling, but for the values that name the coupling", "program": "The DFT code, with the basis correction from", "known_error": "In our tests on 40 compounds of Cu, G₀W₀ from r²SCAN with the basis correction and the self-energy's diagonal alone missed 26 measured band gaps by 0.3 eV on average (by 14% in the median) and by 0.8 at worst, and was too wide in 6 and too narrow in 20. It lay from 0.19 eV below to 0.78 eV above the 14 measured optical gaps, which excitons can lower, and differed from them by 7% in the median. Spin–orbit coupling was included in those tests."}, "notes": ["For the gap with spin–orbit coupling, each band edge is moved as the coupling moves it in r²SCAN."], "structure": {"cell": {"a": 13.076, "b": 5.901, "c": 5.909, "beta": 116.39}, "sites": [["Cu", "4c", 0.1195, 0, 0.8569], ["Al", "4c", 0.1204, 0.474, 0.3827], ["Te", "2a", 0, 0.7421, 0], ["Te", "4c", 0.2498, 0.7359, 0.7594], ["Se", "2b", 0, 0.236, 0.5]], "relaxed_in": "r²SCAN+rVV10", "starting_structure": "a calculated one from the Open Quantum Materials Database"}, "values": {"band_gap_eV": 2.21, "gap_type": "direct", "valence_top_at": "Γ", "conduction_bottom_at": "Γ", "least_direct_gap_eV": 2.21, "numerical_error_eV": 0.25, "quasiparticle_weight_at_valence_top": 0.74, "quasiparticle_weight_at_conduction_bottom": 0.79, "gap_between_the_same_states_in_r²SCAN_eV": 1.45, "gap_between_the_same_states_with_bare_exchange_eV": 9.1, "band_gap_with_spin_orbit_eV": 2.11, "least_direct_gap_with_spin_orbit_eV": 2.11}, "ground_state": {"method": "r²SCAN+rVV10", "program": "dft", "energy_above_hull_meV_per_atom": 13, "band_gap_eV": 1.41, "band_gap_with_spin_orbit_eV": 1.31, "magnetic_order": "none"}, "notes_on_the_results": {"notes": ["G₀W₀ starts from r²SCAN without rVV10, whose gap on this structure is 1.45 eV.", "On 72 k-points, with the screening and the empty bands cut off at 100 eV, G₀W₀'s gap is an unconverged 1.81 eV between the final edge states. Extrapolating the mesh, from 32 and 72 points, changes that by +0.01 eV. The DFT code's own correction for the incomplete basis, taken from two further runs on that finer mesh, one without it and one with it and with the program's own choice of bands and screening cutoff, changes it by +0.39 eV. The numerical error is about ±0.25 eV, mostly from the basis. The basis's share of that error isn't measured for this crystal, but is taken as 40% of the correction, and at least 0.25 eV.", "The compact d levels of Cu converge very slowly with the basis in GW, so where they form a band edge, the gap rests on the DFT code's correction for that basis, and may be off by a few tenths of an eV.", "As is usual, this G₀W₀ takes only the self-energy's diagonal, and linearises the quasiparticle equation. The weights Z are from the runs without the basis correction.", "The DFT code gives the quasiparticle levels and their correction for the basis, and our own scripts extrapolate them in k-points and interpolate them onto a denser mesh of k-points."]}, "run_times": {"this_property": ["G₀W₀@r²SCAN quasiparticle energies with their ground state, 2 runs (8 atoms, 518 bands, 100 eV screening cutoff): 24 s (32 k-points) and 72 s (72 k-points) on 16 vCPUs (AMD EPYC).", "r²SCAN+rVV10 single point with band energies (8 atoms, 48 k-points, bands at 32 k-points): 17 s on 4 vCPUs (AMD EPYC).", "G₀W₀@r²SCAN quasiparticle energies without the basis correction, with their ground state (8 atoms, 72 k-points, 518 bands, 100 eV screening cutoff): 2.6 min on 4 vCPUs (Intel Xeon).", "G₀W₀@r²SCAN quasiparticle energies with the basis correction, with their ground state (8 atoms, 72 k-points, 327 bands, 100 eV screening cutoff): 2.1 min on 4 vCPUs (Intel Xeon).", "r²SCAN single point, 2 runs (8 atoms): 12 s (48 k-points) and 21 s (200 k-points) on 4 vCPUs (AMD EPYC).", "r²SCAN single point with band energies, 2 runs (8 atoms, 48 k-points): 11 s (bands at 20 k-points) and 24 s (bands at 106 k-points) on 4 vCPUs (AMD EPYC).", "r²SCAN+SOC single point with band energies (8 atoms, 48 k-points, with a search for the band edges over many further k-points): 16 s on 16 vCPUs (AMD EPYC).", "Together these used 55 vCPU-minutes."]}}